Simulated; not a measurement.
{"formula": "Ca2CrPt4Ge3", "space_group": "P-4m2", "property": "Bader charges", "method": {"name": "r²SCAN, with Bader's analysis of the density", "program": "our DFT code", "known_error": "In our tests on over 100 crystals, our DFT code's and VASP's mean charges of an element differed by 0.01 e in the median, and by about 0.3 e at most, in perchlorates, where our DFT code's match a calculation with all the electrons."}, "notes": ["Sites are numbered by element in the order of the structure's list, and are given only where an element's atoms differ by 0.05 e or more.", "A Bader charge is not an oxidation state: in a salt it's usually smaller, and in an alloy it also counts how the atoms share the space.", "Our own script averages the atoms' charges, and gives any maximum of the density on a bond between two like atoms of a non-metal or metalloid to those atoms.", "Electrons between the atoms, as in an electride, count as an atom's unless the density has a maximum there.", "The values leave out spin–orbit coupling.", "The remaining notes are on the crystal's structure and ground state.", "r²SCAN puts the magnetic metals Cr, Fe and Co too low in energy beside many of their compounds, so one that has been made can seem unstable, most of all where that element is among its competing phases.", "r²SCAN can give a metal moments that are too large, or that the real one lacks, and can choose the wrong order."], "values": {"mean_charges_e": {"Ca": 1.45, "Cr": 0.87, "Pt": -1.13, "Ge": 0.25}, "charges_of_unlike_sites_e": {"Pt1": -0.79, "Pt2": -0.8, "Pt3": -1.47, "Ge1": 0.17, "Ge2": 0.3}, "mean_basin_volumes_Å3": {"Ca": 13.3, "Cr": 12.5, "Pt": 24.2, "Ge": 16.5}}, "structure": {"cell": {"a": 4.163, "c": 10.701}, "sites": [["Ca", "2g", 0, 0.5, 0.252], ["Cr", "1a", 0, 0, 0], ["Pt", "1c", 0.5, 0.5, 0.5], ["Pt", "1d", 0, 0, 0.5], ["Pt", "2g", 0, 0.5, 0.8616], ["Ge", "1b", 0.5, 0.5, 0], ["Ge", "2g", 0, 0.5, 0.6355]], "relaxed_in": "r²SCAN", "starting_structure": "a calculated one from the Alexandria database"}, "ground_state": {"method": "r²SCAN", "program": "our DFT code", "energy_above_hull_meV_per_atom": 29, "magnetic_order": "antiferromagnetic"}, "run_times": {"this_property": ["Our DFT code, r²SCAN single point with Bader charges (20 atoms, 243 k-points, spin-polarised): 71 s on 16 vCPUs (AMD EPYC)."]}}